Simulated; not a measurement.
{"formula": "NpSiH", "space_group": "Cmcm", "property": "magnetic ground state among collinear orders", "method": {"name": "r²SCAN", "program": "dft", "known_error": "On compounds of Ce, Yb and the actinides in our tests, it told rightly whether a magnet has a net moment or is an antiferromagnet in 29 of 41, and gave moments to 30 of 43 that have no magnetic order."}, "notes": ["The moments are spins alone, and a site's is that within a sphere whose radius is about 0.4 of its atom's shortest bond.", "The values with spin–orbit coupling rest on a further run, with no atom moved and the spins started along c. All the others leave it out. A small change in an actinide's spin doesn't show that the coupling matters little.", "The polarisation is averaged over about 0.1 eV.", "A partly filled 5f shell has several states in r²SCAN, and a calculation can end in one that is up to 0.1 eV per atom above the lowest, with another gap and another ranking of the magnetic orders. In our tests, r²SCAN's volumes for metals with moments on uranium, plutonium or americium ran from 6% too small to 15% too large.", "The moments on neptunium are the spins alone, without the orbital moment, which opposes the spin and is usually as large or larger. The real moments on neptunium, and their order, may be quite different, and in many such metals they vanish.", "DFT can miss strong correlation in the 5f bands of neptunium, so the real states at the Fermi level may be quite different.", "r²SCAN can give a metal moments that are too large, or that the real one lacks, and can choose the wrong order."], "caution": "Some of these results are doubtful; see the notes after them.", "structure": {"cell": {"a": 4.137, "b": 11.295, "c": 3.965}, "sites": [["Np", "4c", 0, 0.1511, 0.25], ["Si", "4c", 0, 0.4406, 0.25], ["H", "4c", 0, 0.7443, 0.25]], "relaxed_in": "r²SCAN", "starting_structure": "a calculated one from the Alexandria database"}, "values": {"magnetic_order": "ferromagnetic", "kind_of_order_is_decided_in_this_method": false, "net_moment_μB_per_formula_unit": 3.97, "magnetisation_T": 1.0, "site_moments_μB": {"Np": 3.17, "Si": -0.05}, "spin_polarisation_at_fermi_level_percent": 36, "with_spin_orbit": {"sizes_of_spin_moments_μB": {"Np": 3.0}, "net_spin_moment_μB_per_formula_unit": 3.78}, "without_it_on_the_same_k_points": {"sizes_of_spin_moments_μB": {"Np": 3.17}, "net_spin_moment_μB_per_formula_unit": 3.97}, "list_of_orders": [{"order": "parallel spins", "energy_meV_per_magnetic_atom": 0}, {"order": "spins opposed in none of the Np–Np pairs at 3.63 Å, all at 3.95 Å and none at 4.13 Å", "energy_meV_per_magnetic_atom": 6.8}, {"order": "spins opposed in 1/4 of the Np–Np pairs at 3.63 Å, 1/4 at 3.95 Å and none at 4.13 Å", "energy_meV_per_magnetic_atom": 9.7}, {"order": "spins opposed in half of the Np–Np pairs at 3.63 Å, half at 3.95 Å and none at 4.13 Å", "energy_meV_per_magnetic_atom": 19.7}, {"order": "spins opposed in all of the Np–Np pairs at 3.63 Å, none at 3.95 Å and none at 4.13 Å", "energy_meV_per_magnetic_atom": 110}]}, "ground_state": {"method": "r²SCAN", "program": "dft", "energy_above_hull_meV_per_atom": 0}, "notes_on_the_results": {"notes": ["By their coarse meshes of k-points, the list's energies can be several meV off.", "The magnetic order is undecided, since the lowest states are too close to rank with confidence. One of them has opposed spins and no net moment, and the values are for another.", "This is the lowest state found from ten collinear starts. The list's distances and energies, per Np, are from rougher runs with fewer k-points, on the structure relaxed from parallel spins. With the two compared states relaxed and with the full k-points, the best other state lies 0.3 meV per Np higher. The list leaves out further states, from +20 up.", "The best other state, which lay at +6.8 meV per Np in the rougher runs, has relaxed into a structure that differs from the ground state's by a strain of up to 2.0%. A start with parallel spins that is relaxed from there reaches no clearly lower form.", "Spin–orbit coupling takes the ground state's density of states at the Fermi level from 0.22 to 0.27 per eV per atom."]}}